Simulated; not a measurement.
{"formula": "Al3O3(PO4)", "space_group": "R3m", "property": "lattice thermal conductivity", "of": {"temperature_K": 600}, "method": {"name": "the phonons' Boltzmann equation with three-phonon, four-phonon and isotope scattering, and wave-like tunnelling between branches, on forces from r²SCAN", "program": "The DFT code, phono3py 4.13 and FourPhonon 1.3, with our own scripts for the force constants", "known_error": "In our test of r²SCAN near 300 K on 44 crystals that are bonded in three dimensions, it lay typically 13% above single crystals' measured values and 50% above polycrystals', and one in ten was off by a factor of 2."}, "notes": ["The crystal is taken as perfectly ordered, and any mixing of its elements on one kind of site, as in a solid solution, would usually lower the conductivity, and greatly if their masses differ widely.", "The conductivity is a mean over directions, for the perfect lattice as it is at 0 K, whether or not that survives to this temperature.", "The force constants were fitted to the forces in 128 randomly displaced supercells, with Born charges found by perturbation theory with r²SCAN.", "The strongest bonds set the cubic forces' share, which says little of a loosely held atom.", "The carriers' medians are weighted by the heat that each mode carries, and that of the free path needn't be the product of the other two. These medians follow whichever modes still carry the heat, so more scattering can raise them.", "Branches are counted from the lowest at each wavevector.", "The phonons' mesh has 1,029 wavevectors, and a listed mode's share of the heat is that of all its equivalent wavevectors together. The modes nearest Γ also stand for the longer waves that the mesh misses, so their shares, and those of the lowest frequencies, depend on the mesh. The four-phonon rates are sampled at random, so the lifetime and share of a mode that is scattered mostly that way can be far off.", "Tunnelling between branches is in the conductivity, and is left out of the shares of the heat and of the medians.", "An element's sites are numbered in the order in which the structure lists them.", "Wavevectors q are in the reciprocal axes of the conventional cell.", "The remaining notes are on the crystal's structure and ground state.", "The gap in r²SCAN is typically 20 to 30% too narrow, by our tests."], "structure": {"cell": {"a": 7.701, "c": 6.509}, "sites": [["Al", "9b", 0.1272, 0.8728, 0], ["P", "3a", 0, 0, 0.5832], ["O", "3a", 0, 0, 0.8266], ["O", "9b", 0.2063, 0.7937, 0.7723], ["O", "9b", 0.2245, 0.7755, 0.188]], "relaxed_in": "r²SCAN", "starting_structure": "a calculated one, made by putting other elements into a structure from the Materials Project or the Crystallography Open Database and relaxing it with the learned potential PET-OMat"}, "values": {"conductivity_W_per_m_K": 6.4, "isotopically_pure_conductivity_W_per_m_K": 6.4, "conductivity_in_100_nm_grains_W_per_m_K": 5.0, "frequency_below_which_heat_is_carried_in_100_nm_grains_cm-1": {"50%": 125, "90%": 434}, "percent_of_heat_by_the_lowest_three_branches_in_100_nm_grains": 61, "lattice_thermal_diffusivity_mm2_per_s": 1.8, "isochoric_heat_capacity_MJ_per_m3_K": 3.5, "heat_carriers": {"median_free_path_nm": 17, "median_speed_km_per_s": 4.6, "median_lifetime_ps": 3.1, "percent_of_heat_capacity_that_carries_half_the_heat": 0.71}, "frequency_below_which_heat_is_carried_cm-1": {"50%": 105, "90%": 379}, "percent_of_heat_by_frequency_cm-1": {"0 to 100": 46, "100 to 200": 31, "200 to 300": 9, "300 to 400": 5, "400 to 500": 3, "500 to 600": 3, "over 600": 3}, "percent_of_heat_by_branch": {"1": 19, "2": 33, "3": 17, "4": 6, "5": 2, "6": 4, "7 to 33": 19}, "modes_that_carry_the_most_heat": [{"branch": 3, "at": "q = (1/7, 0, 0)", "equivalent_wavevectors": 6, "frequency_cm-1": 69, "speed_km_per_s": 9.5, "lifetime_ps": 12, "percent_of_heat": 7.2}, {"branch": 2, "at": "q = (1/7, 0, 1/7)", "equivalent_wavevectors": 6, "frequency_cm-1": 56, "speed_km_per_s": 5.4, "lifetime_ps": 28, "percent_of_heat": 5.0}, {"branch": 2, "at": "q = (0, 1/7, 1/7)", "equivalent_wavevectors": 6, "frequency_cm-1": 57, "speed_km_per_s": 5.6, "lifetime_ps": 23, "percent_of_heat": 4.4}, {"branch": 1, "at": "q = (1/7, 0, 0)", "equivalent_wavevectors": 6, "frequency_cm-1": 36, "speed_km_per_s": 4.6, "lifetime_ps": 24, "percent_of_heat": 3.5}, {"branch": 2, "at": "q = (1/7, 0, 0)", "equivalent_wavevectors": 6, "frequency_cm-1": 38, "speed_km_per_s": 5.4, "lifetime_ps": 16, "percent_of_heat": 3.2}, {"branch": 2, "at": "q = (1/7, 1/7, 1/7)", "equivalent_wavevectors": 12, "frequency_cm-1": 77, "speed_km_per_s": 5.2, "lifetime_ps": 8.3, "percent_of_heat": 2.2}, {"branch": 3, "at": "q = (1/7, 0, 1/7)", "equivalent_wavevectors": 6, "frequency_cm-1": 97, "speed_km_per_s": 9.1, "lifetime_ps": 4.3, "percent_of_heat": 2.2}, {"branch": 3, "at": "q = (0, 0, 1/7)", "equivalent_wavevectors": 2, "frequency_cm-1": 75, "speed_km_per_s": 10, "lifetime_ps": 7.5, "percent_of_heat": 2.0}], "heat_capacity_weighted_anharmonic_linewidth_percent_of_frequency": 2.9, "cubic_forces_at_classical_thermal_displacements_percent_of_harmonic": 18, "four_phonon_percent_of_heat_carrying_phonons_scattering": 21, "tunnelling_percent_of_conductivity": 13}, "ground_state": {"method": "r²SCAN", "program": "dft", "energy_above_hull_meV_per_atom": 18, "magnetic_order": "none"}, "notes_on_the_results": {"notes": ["The conductivity is the same in every direction, to within 0.1%.", "The conductivity would be 30% higher without four-phonon scattering, and unchanged in the relaxation-time approximation.", "Our own correction for the longest sound waves, which phono3py's mesh samples poorly, gives 11% of the conductivity.", "The grains' walls are taken to scatter every phonon. The conductivity in grains includes 0.83 W/(m K) of tunnelling, which was calculated again with the walls' scattering added to the modes' widths.", "Tunnelling isn't calculated again for the mean values without four-phonon scattering and with one isotope of each element, but is held at 0.83 W/(m K).", "By the fitted force constants, the lowest optical mode at Γ is 84 cm⁻¹, moving the atoms mostly perpendicular to c, with 90% of its kinetic energy on O (81% on O3); and the lowest mode of the waves that double the cell, at q = (1/2, 0, 1/2), is 99 cm⁻¹, with 80% of its kinetic energy on O (69% on O3 and 10% on O2) and 13% on P. A mode can be low because its atoms are heavy, so these shares needn't show which atom is held most loosely.", "A separate calculation of its harmonic spectrum, by frozen waves, found no imaginary mode at its own wavevectors."]}, "run_times": {"this_property": ["Drawing of randomly displaced supercells: 2 s on 4 vCPUs (AMD EPYC).", "r²SCAN single point, 120 runs: from 7 s (33 atoms, 6 k-points) to 21 s (55 atoms, 2×2×2 k-mesh) on 4 vCPUs (AMD EPYC), summing to 25 min.", "r²SCAN single point, 12 runs (55 atoms): from 4 s (9 k-points) to 9 s (12 k-points) on 16 vCPUs (AMD EPYC), summing to 88 s.", "r²SCAN DFPT permittivity and Born charges with their ground state (11 atoms, 100 k-points, further k-points of its own for the field's response): 10 s on 16 vCPUs (AMD EPYC).", "phono3py and FourPhonon, phonon Boltzmann transport with three-phonon scattering and randomly sampled four-phonon processes, after a fit of force constants to given forces (11 atoms, 1,029 three-phonon q-points): 5.1 min on 16 vCPUs (AMD EPYC).", "Together these used 3.5 vCPU-hours."]}}